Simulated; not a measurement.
{"formula": "C20H18FeO", "space_group": "P2_1", "property": "refractive index and optical absorption", "method": {"name": "r²SCAN+rVV10 by independent particles, moved to HSE06's gap, without excitons, local fields, phonons or spin–orbit coupling", "program": "dft"}, "notes": ["The onsets rest on HSE06's gap, which is too narrow in such crystals, and leave out excitons, which lower a real edge and so take back much of that error, or reverse it. In our two tests, that gap lay 0.3 and 0.4 eV above the measured edge of absorption.", "Coordinates of k are in the reciprocal axes of the conventional cell.", "The remaining notes are on the crystal's structure and ground state.", "In a crystal of molecules, the gap in r²SCAN+rVV10 was typically 35 to 45% narrower than by G₀W₀ in our tests."], "caution": "Some of these results are doubtful; see the notes after them.", "values": {"refractive_index_at_long_wavelengths": 1.78, "electronic_permittivity": 3.17, "refractive_index_at_589_nm": 1.81, "refractive_index_at_589_nm_by_polarisation": {"at 11° from c": 1.71, "along b": 1.83, "at 21° from a": 1.9}, "birefringence_at_long_wavelengths": 0.168, "birefringence_at_589_nm": 0.189, "abbe_number": 32, "onset_of_direct_absorption_at_1_per_μm_eV": 4.09, "onset_above_band_gap_eV": 0.05, "onset_of_direct_absorption_at_10_per_μm_eV": 5.91, "direct_absorption_at_589_nm_per_μm": 0, "efficiency_of_an_ideal_solar_cell_0.5_μm_thick_by_direct_absorption_percent": 0.0}, "structure": {"cell": {"a": 7.257, "b": 10.399, "c": 9.671, "beta": 99.86}, "sites": [["Fe", "2a", 0.237, -0.001, 0.4242], ["H", "2a", 0.0433, 0.2009, 0.1312], ["H", "2a", 0.0664, 0.4638, 0.4404], ["H", "2a", 0.124, 0.574, 0.6957], ["H", "2a", 0.0889, 0.9473, 0.1427], ["H", "2a", 0.1006, 0.1659, 0.869], ["H", "2a", 0.181, 0.7702, 0.5583], ["H", "2a", 0.229, 0.5926, 0.1673], ["H", "2a", 0.2295, 0.2656, 0.3921], ["H", "2a", 0.2378, 0.1639, 0.6481], ["H", "2a", 0.3009, 0.3609, 0.1649], ["H", "2a", 0.268, 0.6507, 0.9329], ["H", "2a", 0.2797, 0.7618, 0.3031], ["H", "2a", 0.2913, 0.3401, 0.7979], ["H", "2a", 0.3578, 1.0069, 0.9065], ["H", "2a", 0.3432, 0.1532, 0.1466], ["H", "2a", 0.3882, 0.4385, 0.5646], ["H", "2a", 0.4699, 0.5425, 0.8187], ["H", "2a", 0.4736, 0.961, 0.6754], ["C", "2a", -0.007, 0.9319, 0.4703], ["C", "2a", 0.0124, 0.303, 0.1304], ["C", "2a", 0.0364, 0.491, 0.6654], ["C", "2a", 0.0692, 0.064, 0.869], ["C", "2a", 0.077, 0.9247, 0.2499], ["C", "2a", 0.1161, 0.5231, 0.1504], ["C", "2a", 0.1233, 0.8292, 0.4695], ["C", "2a", 0.1568, 0.3926, 0.15], ["C", "2a", 0.173, 0.8435, 0.8902], ["C", "2a", 0.1757, 0.825, 0.3338], ["C", "2a", 0.2135, 0.9746, 0.8897], ["C", "2a", 0.3158, 0.1861, 0.4359], ["C", "2a", 0.3275, 0.7443, 0.9101], ["C", "2a", 0.3224, 0.1333, 0.5726], ["C", "2a", 0.4016, 0.3101, 0.879], ["C", "2a", 0.4371, 0.1116, 0.3649], ["C", "2a", 0.4479, 0.0264, 0.5875], ["C", "2a", 0.4757, 0.7779, 0.0272], ["C", "2a", 0.4807, 0.5134, 0.5403], ["C", "2a", 0.4719, 0.1304, 0.2194], ["O", "2a", 0.3965, 0.7344, 0.7806]], "relaxed_in": "r²SCAN+rVV10", "starting_structure": "a measured one from the Crystallography Open Database"}, "ground_state": {"method": "r²SCAN+rVV10", "program": "dft", "energy_above_hull_meV_per_atom": 252, "magnetic_order": "none"}, "notes_on_the_results": {"notes": ["The shift to HSE06's gap, of 1.39 eV, is probably set by d or f levels. It would then be false for the other transitions, and this spectrum far from the real one.", "Every transition is moved up by 1.39 eV, which makes the least direct gap 4.04 eV, as in HSE06. That is also its band gap.", "The transition across r²SCAN+rVV10's least direct gap, at the zone-boundary point k = (0.5, 0, −0.5), is forbidden or nearly so: its Kane energy 2|p|²/m is under 0.01 eV. The first transition at that point whose mean Kane energy is 1 eV or more lies 2.25 eV higher.", "Some polarisation reaches 1 per μm at 4.08 eV, and at 4.16 eV all of them do, a spread of 0.08 eV. The first polarisation lies at 12° from a and the last at 35° from c, 77° apart.", "Up to 11 eV, the mean ε₂, smoothed by 0.1 eV, has peaks of 0.25 at 4.2 eV, 8.6 at 6.6 eV and 3.9 at 8.6 eV.", "If this gap lies between the filled and the empty d levels of Fe, HSE06 may overstate it, since in pyrite it sets such levels over 1 eV farther apart than GW does (Zhang and Jiang, 2021, Front. Chem. 9, 747972). The onsets would then be too high, and the index too low.", "The remaining notes are on the crystal's structure and ground state.", "Its volume ends 7% smaller than in the measured structure from which it began. The calculation leaves out thermal and zero-point expansion."], "on_the_method": {"known_error": "In our test on pyrite, in which so large a shift was set by d levels, this method put the edge of absorption over 1 eV too high."}}, "run_times": {"this_property": ["HSE06 single point with band energies (80 atoms, 16 k-points, bands at 4 k-points): 61 s on 32 vCPUs (Intel Xeon).", "r²SCAN+rVV10 single point with independent-particle optics (80 atoms, 24 k-points, 312 bands, k·p interpolation between the k-points): 58 s on 16 vCPUs (AMD EPYC).", "r²SCAN+rVV10 single point with independent-particle optics (80 atoms, 24 k-points, 1 k-point for the optics, 119 empty bands): 37 s on 16 vCPUs (AMD EPYC).", "Together these used 58 vCPU-minutes."]}}